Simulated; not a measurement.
{"formula": "Y3IrO6", "space_group": "R-3", "property": "point defect", "of": {"defect": "O vacancy", "site": ["O", "18f", 0.0366, 0.2094, 0.4017]}, "method": {"name": "r²SCAN supercell at one k-point, searched from several starting structures in PBEsol, corrected for its size, and set against HSE06's band edges", "program": "VASP 6.6.1, with our DFT code for the band edges and the permittivity, and pydefect 0.10.1 for the correction", "known_error": "Seven anion vacancies' levels were 0.6 eV from measured ones on average; formation energies were 0.5 eV off for Schottky and Frenkel pairs, nearly all in halides, and a like calculation of neutral oxygen vacancies was 0.8 eV off."}, "notes": ["Charges from +2 to −2 were calculated, in a supercell of 60 atoms whose images lie 9.7 Å apart. There, at one mean-value k-point, away from Γ, VASP relaxed twelve defect structures with PBEsol, and then, with r²SCAN, the best at each charge that the defect held. A relaxation stops, often at its first step in the second functional, once it is predicted to gain under 4 meV more in the first or 8 meV in the second, and that gain is counted. One that runs out of steps may have up to 50 meV left. The size correction (after Kumagai and Oba) uses a static permittivity of 13.2 to 13.6 by axis. Of two sites it is on the one that is lowest at a charge of +2, by 0.03 eV in PBEsol. Its other charges were started only there, and on another site its levels may differ.", "Only the nearest neighbours are listed, so longer bonds may be left out. In such a compound of Ir, HSE06's gap may be too wide as well as too narrow, and the levels' depths err with it. The edges' error also passes into the formation energies of charged states, and of those with a shallow or localised carrier.", "The remaining notes are on the crystal's structure and ground state.", "In our tests on compounds of Rh, Ir, Pd, Pt or Au with oxygen or a halogen, the gap in r²SCAN was typically 30 to 50% narrower than HSE06's, which may itself be too wide.", "With spin–orbit coupling a gap in r²SCAN is usually too narrow, so it needn't be nearer the real one than the gap without."], "caution": "Some of these results are doubtful; see the notes after them.", "structure": {"cell": {"a": 9.669, "c": 9.996}, "sites": [["Y", "18f", 0.0464, 0.267, 0.1865], ["Ir", "3a", 0, 0, 0], ["Ir", "3b", 0, 0, 0.5], ["O", "18f", 0.0305, 0.197, 0.8939], ["O", "18f", 0.0366, 0.2094, 0.4017]], "relaxed_in": "r²SCAN", "starting_structure": "a calculated one from the Alexandria database"}, "values": {"host_band_gap_eV": 3.85, "stable_charges": [1, 0], "further_charges_may_be_stable": true, "transition_levels": [{"charges": "+1/0", "above_valence_band_eV": 0.9, "below_conduction_band_eV": 2.95}], "formation_energy_with_fermi_level_at_valence_band_top_eV": {"+1": 2.26, "0": 3.16}, "formation_energy_with_fermi_level_in_mid_gap_eV": 3.16, "growth_for_these_energies": {"favours_the_defect": "most", "chemical_potentials_from_elements_at_0_K_eV": {"O": -1.5}, "in_equilibrium_with": ["the phases into which the crystal would decompose, in its place", "elemental Ir", "solid Y₂O₃ from the Materials Project", "solid Y₂Ir₂O₇ from the Materials Project"]}, "unpaired_electrons": {"+1": 1, "0": 0}}, "ground_state": {"method": "r²SCAN", "program": "our DFT code", "energy_above_hull_meV_per_atom": 78, "magnetic_order": "none"}, "notes_on_the_results": {"notes": ["Aligned by the mean electrostatic potential, HSE06's valence-band top lies 0.87 eV below r²SCAN's, and its conduction-band bottom 0.56 eV above r²SCAN's, whose gap is 2.42 eV with the supercell's settings. These values leave out spin–orbit coupling, which narrows the ground state's gap by 0.21 eV. Unless it is said below, a deep level stays put while those edges move, so its depth changes by that edge's shift.", "At a charge of +1, with one unpaired electron and 76% of the atoms' spin on one Ir, its nearest Ir (at first 2.11 Å away) moves about 0.3 Å inwards, and its 3 nearest Y (at first 2.21 to 2.33 Å away) move about 0.1 Å outwards. At a charge of 0, its nearest Ir (at first 2.11 Å away) moves about 0.45 Å inwards, and its 3 nearest Y (at first 2.21 to 2.33 Å away) move by up to 0.2 Å outwards and 0.1 Å inwards. At a charge of −2, one O atom nearby moves 1.6 Å, to lie between two empty sites, and then has 4 Y at 2.11 to 2.52 Å.", "These energies put the crystal 78 meV per atom above its competing phases of other formulas, so it is taken as level with them, which narrows the chemical potentials' range or fixes them.", "The following capture's numbers are only for information, and aren't settled, since the energy of one of its two charges isn't. At a charge of −1 the defect can capture an electron from the conduction-band bottom, which frees 2.31 eV. Its luminescence isn't settled, since with the atoms held the charge of −2 didn't stay on the defect, so these numbers are only for information. The atoms then move, by 6.9 amu^½ Å in mass-weighted distance, and give 1.96 eV to phonons, so the emission peaks at 0.35 eV. Of that relaxation, 0.17 eV is the correction for the cell's size, mostly for the ions' polarisation beyond it. The motion and its forces are only those within the cell. By the forces that set off that motion, the phonons' mean energy is 25 meV, and so the Huang–Rhys factor is 77. That makes the band 0.52 eV wide at half its height in the cold, and 0.78 eV at 300 K. The two states' parabolas cross 0.02 eV up, which is the classical barrier to capture without light. Any error in HSE06's gap passes into these energies. This capture is at the level (−1/−2), 1.54 eV above the valence-band top and 2.31 eV below the conduction-band bottom. That isn't among the levels above, since the state at a charge of −1 misses being stable by 0.48 eV where it comes nearest. In that state, with one unpaired electron and 67% of the atoms' spin on one Ir, its nearest Ir (at first 2.11 Å away) moves about 0.45 Å inwards, and its 3 nearest Y (at first 2.21 to 2.33 Å away) move by up to 0.2 Å outwards and 0.2 Å inwards.", "At a charge of −2, but for the move of the conduction-band bottom to HSE06's, electrons are bound hardly more deeply than in the perfect crystal, if at all, and may lie on the host. So that charge isn't counted. Whether a charge more negative than 0 is stable isn't known, since that turns on an energy that this method can't give.", "These numbers aren't settled, and are only for information. With the Fermi level at the valence-band top, the formation energy came out at 5.66 eV at a charge of −1 and 7.21 eV at −2. Counted from the valence-band top, the runs put the level (0/−2) at 2.03 eV.", "O₂ is taken as no richer than at 1000 K and 1 bar, and all else is at 0 K. No growth is in equilibrium with so unstable a crystal. Its own atoms' chemical potentials are on average 0.08 eV higher than those that are used, and one element's may be many times that, which would shift the formation energies, but not the levels."]}, "run_times": {"this_property": ["Our DFT code, r²SCAN single point (20 atoms, 54 k-points): 11 s on 4 vCPUs (Intel Xeon 6975P-C).", "Our DFT code, HSE06 single point with band energies (20 atoms, 54 k-points, bands at 1 k-point): 72 s on 16 vCPUs (AMD EPYC).", "Our DFT code, r²SCAN single point with band energies (20 atoms, 81 k-points, bands at 4 k-points): 7 s on 4 vCPUs (AMD EPYC).", "Our DFT code, r²SCAN DFPT Γ-point phonons, permittivity and Born charges with their ground state (20 atoms, 54 k-points, further k-points of its own for the field's response): 2.7 min on 4 vCPUs (Intel Xeon 6975P-C).", "pydefect, finite-size charge corrections, 14 runs: 2 to 3 s each on 4 vCPUs (AMD EPYC), summing to 34 s.", "Its runs, timed or not, include those on the perfect crystal, and any on an element, but not those behind its hull of competing phases."]}}